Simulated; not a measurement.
{"formula": "La2Pd4Ge3As", "space_group": "P4mm", "property": "orbital make-up of the electronic states", "method": {"name": "r²SCAN, with Löwdin's projections of the states", "program": "our DFT code", "known_error": "In our tests on 61 crystals, our DFT code and VASP agreed within 0.05 eV on a centre and 1 point on a share nine times in ten, but another choice of orbitals often changes a share by 10 to 60% of itself, and typically moves a centre by 0.1 eV, or by 0.3 for an early metal's d and 0.7 for a metal's p."}, "notes": ["Our DFT code projects the states on free atoms' orbitals, made orthogonal by Löwdin's method, and our own script averages over energy, so counts and shares are approximate.", "A shell's centre is the mean energy of the middle 80% of its filled states, over all its element's atoms, and its marks are the means around their 10% and 90% points. Its count includes its share of the bonds, so a formally empty shell has one too.", "Energies are from the Fermi level, and states are counted down to −12 eV, or −17 for La 5d, Ge 4s, Ge 4p, As 4s and As 4p. A shell may have gaps between its marks, so its centre is a mean and needn't be a level. Weight in a distant band can pull a mark far out, and the centre too.", "Densities of states are of both spins, and are converged to about 5%, except beside narrow peaks and in dips. Those at the Fermi level are averaged over about 0.1 eV, so beside a steep edge they take in its tail.", "The rest of the states lies in shells that aren't named, such as most elements' outer s, or in no orbital, as between the atoms. Most metals' empty p shells aren't projected on, so their neighbours' counts and shares take in part of that weight.", "The d shell of La is wide enough to take in part of the neighbours' states, so its weight in the filled states and at the Fermi level can be too high.", "The f shell of La is empty in the free atom, so its count is mixed in from other states, and its weight in the filled states and at the Fermi level depends much on the projection."], "structure": {"cell": {"a": 4.369, "c": 10.213}, "sites": [["La", "1a", 0, 0, 0], ["La", "1b", 0.5, 0.5, 0.4952], ["Pd", "2c", 0.5, 0, 0.2485], ["Pd", "2c", 0.5, 0, 0.7479], ["Ge", "1a", 0, 0, 0.3759], ["Ge", "1a", 0, 0, 0.6206], ["Ge", "1b", 0.5, 0.5, 0.8678], ["As", "1b", 0.5, 0.5, 0.1149]], "relaxed_in": "r²SCAN", "starting_structure": "a calculated one, made by putting other elements into a structure from the Materials Project or the Crystallography Open Database and relaxing it with the learned potential PET-OMat"}, "values": {"filled_shells": {"La 5d": {"electrons_per_atom": 2.1, "centre_eV": -2.51, "lower_mark_eV": null, "upper_mark_eV": -0.3}, "La 4f": {"electrons_per_atom": 0.2, "centre_eV": -2.07, "lower_mark_eV": -5.2, "upper_mark_eV": -0.2}, "Pd 4d": {"electrons_per_atom": 9.2, "centre_eV": -3.34, "lower_mark_eV": -4.9, "upper_mark_eV": -1.5}, "Ge 4s": {"electrons_per_atom": 1.4, "centre_eV": -8.94, "lower_mark_eV": -10.5, "upper_mark_eV": -3.5}, "Ge 4p": {"electrons_per_atom": 2.8, "centre_eV": -3.21, "lower_mark_eV": -5.9, "upper_mark_eV": -0.5}, "As 4s": {"electrons_per_atom": 1.5, "centre_eV": -11.66, "lower_mark_eV": -12.3, "upper_mark_eV": -5.5}, "As 4p": {"electrons_per_atom": 3.6, "centre_eV": -3.83, "lower_mark_eV": -6.0, "upper_mark_eV": -0.9}}, "states_at_the_fermi_level_per_eV_per_atom": 0.44, "mean_states_per_eV_per_atom_in_ranges_from_the_fermi_level": {"−1.5 to 0 eV": 0.63, "−0.3 to 0 eV": 0.5, "0 to 0.3 eV": 0.4, "0 to 1.5 eV": 0.32}, "shares_at_the_fermi_level_percent": {"La 5d": 28, "Pd 4d": 27, "Ge 4p": 25, "As 4p": 5, "La 4f": 4, "Ge 4s": 3, "As 4s": 1, "the rest": 7}, "states_at_the_fermi_level_per_eV_per_atom_of_its_element": {"La 5d": 0.62, "La 4f": 0.086, "Pd 4d": 0.3, "Ge 4s": 0.05, "Ge 4p": 0.37, "As 4s": 0.036, "As 4p": 0.22}}, "ground_state": {"method": "r²SCAN", "program": "our DFT code", "energy_above_hull_meV_per_atom": 41, "magnetic_order": "none"}, "notes_on_the_results": {"notes": ["Part of La 5d lies far down, among the s bands, which pull its lower mark down to −7.7 eV, so that isn't given as a value.", "Within 1.5 eV of the Fermi level the density of states, per eV and atom and averaged over about 0.1 eV, is highest (0.93) at −0.75 eV. It stays above half of that from −1.13 to −0.03 eV. Within 1.5 eV of the Fermi level it is lowest (0.23) at +1.20 eV."]}, "run_times": {"this_property": ["Our DFT code, r²SCAN single point with density of states (10 atoms, 256 k-points, 1,575-point k-mesh for the density of states): 33 s on 16 vCPUs (AMD EPYC)."]}}